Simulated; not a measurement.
{"formula": "CaCo2O4", "space_group": "Pnma", "property": "point defect", "of": {"defect": "Ca on Co's site", "site": ["Co", "4c", 0.056, 0.25, 0.3883]}, "method": {"name": "r²SCAN supercell at one k-point, searched from several starting structures in PBEsol, corrected for its size, and set against HSE06's band edges", "program": "VASP 6.6.1, with our DFT code for the band edges and the permittivity, and pydefect 0.10.1 for the correction", "known_error": "This sort of defect wasn't checked systematically, but donors' levels deeper than 0.1 eV were 0.4 eV from measured ones on average, and anion vacancies' 0.6 eV, and localised holes were up to 0.8 eV too deep; formation energies were 0.5 eV off for Schottky and Frenkel pairs, nearly all in halides, and a like calculation of neutral oxygen vacancies was 0.8 eV off."}, "notes": ["Charges from +1 to −1 were calculated, in a supercell of 112 atoms whose images lie 10.5 Å apart. There, at one mean-value k-point, away from Γ, VASP relaxed nine defect structures with PBEsol, and then, with r²SCAN, the best at each charge that the defect held. A relaxation stops, often at its first step in the second functional, once it is predicted to gain under 4 meV more in the first or 8 meV in the second, and that gain is counted. One that runs out of steps may have up to 50 meV left. The size correction (after Kumagai and Oba) uses a static permittivity of 11.4 to 11.6 by axis. Of two sites it is on the one that is lowest at a charge of −1, by 0.28 eV in PBEsol. Its other charges were started only there, and on another site its levels may differ.", "Only the nearest neighbours are listed, so longer bonds may be left out. The host's Co may turn high-spin beside a defect, which wasn't sought, so lower states may have been missed. HSE06 may make the gap of a non-magnetic compound of Co far too wide, as it does pyrite's by over 1 eV, so levels may lie nearer one edge or both than is given. The edges' error also passes into the formation energies of charged states, and of those with a shallow or localised carrier.", "The remaining notes are on the crystal's structure and ground state.", "A real form can lie above another if it is made at high pressure or temperature. DFT can also misrank two forms, as r²SCAN puts rutile above anatase, and hcp Co above bcc.", "The gap in r²SCAN is typically 20 to 30% too narrow, by our tests."], "caution": "Some of these results are doubtful; see the notes after them.", "values": {"host_band_gap_eV": 3.56, "stable_charges": [0, -1], "further_charges_may_be_stable": true, "transition_levels": [{"charges": "0/-1", "above_valence_band_eV": 0.41, "below_conduction_band_eV": 3.15, "kind": "hole localised at the defect"}], "formation_energy_with_fermi_level_at_valence_band_top_eV": {"0": 3.63, "-1": 4.05}, "formation_energy_with_fermi_level_in_mid_gap_eV": 2.27, "growth_for_these_energies": {"favours_the_defect": "most", "chemical_potentials_from_elements_at_0_K_eV": {"Ca": -4.88, "Co": -1.13}, "in_equilibrium_with": ["solid CaO from the Materials Project", "solid Ca₂Co₅O₁₀ (structure by analogy)"]}, "opposite_growth": {"chemical_potentials_from_elements_at_0_K_eV": {"Ca": -4.78, "Co": -0.97}, "in_equilibrium_with": ["solid Co₃O₄ from the Materials Project"], "adds_to_formation_energy_eV": 0.05}, "unpaired_electrons": {"0": 1, "-1": 0}}, "structure": {"cell": {"a": 8.763, "b": 2.899, "c": 10.244}, "sites": [["Ca", "4c", 0.2385, 0.25, 0.1638], ["Co", "4c", 0.056, 0.25, 0.3883], ["Co", "4c", 0.0844, 0.25, 0.9024], ["O", "4c", 0.0804, 0.25, 0.5719], ["O", "4c", 0.3026, 0.25, 0.8453], ["O", "4c", 0.3862, 0.25, 0.5235], ["O", "4c", 0.4681, 0.25, 0.288]], "relaxed_in": "r²SCAN", "starting_structure": "a calculated one from the Materials Project"}, "ground_state": {"method": "r²SCAN", "program": "our DFT code", "energy_above_hull_meV_per_atom": 34, "magnetic_order": "none"}, "notes_on_the_results": {"notes": ["Aligned by the mean electrostatic potential, HSE06's valence-band top lies 1.53 eV below r²SCAN's, and its conduction-band bottom 0.79 eV above r²SCAN's, whose gap is 1.23 eV with the supercell's settings. Unless it is said below, a deep level stays put while those edges move, so its depth changes by that edge's shift.", "At the level (0/−1) the hole is localised on a single Co (one with 6 O neighbours). Its energy is taken from the orbital that it empties, in the distorted cell with that orbital filled, since r²SCAN would spread it out, and moves with the valence-band top from r²SCAN to HSE06. In our tests holes that spread this far over their neighbours came out 0.2 to 0.3 eV too deep in a cell of the usual size. It isn't known whether the defect can turn positive, since no starting structure put a second hole into the first one's distortion.", "At a charge of −1, it has 6 O at 2.12 to 2.23 Å, where Co had 6 O at 1.89 to 1.96 Å. At a charge of 0 the defect has the localised hole. 34% of its orbital is on one Co, with 15% in all on two more Co and 8% on one O nearby. The first Co's 6 bonds to O, of 1.88 to 1.98 Å, shorten by between 0.00 and 0.04 Å.", "The following capture's numbers are only for information, and aren't settled, since the carrier is loosely trapped, and in GaN such a one's emission came out 0.8 eV too low. At a charge of 0 the defect can capture an electron from the conduction-band bottom, which frees 3.15 eV. The atoms then move, by 0.6 amu^½ Å in mass-weighted distance, and give 0.17 eV to phonons, so the emission peaks at 2.97 eV. Of that relaxation, 0.08 eV is the correction for the cell's size, mostly for the ions' polarisation beyond it. The motion and its forces are only those within the cell. By the forces that set off that motion, the phonons' mean energy is 66 meV, and so the Huang–Rhys factor is 2.6. That makes the band 0.25 eV wide at half its height in the cold, and 0.27 eV at 300 K. The two states' parabolas cross 12.9 eV up, which is the classical barrier to capture without light. Any error in HSE06's gap passes into these energies.", "Whether the perfect crystal traps a hole as deeply isn't known.", "O₂ is taken as no richer than at 1000 K and 1 bar, and all else is at 0 K. The supercell's shape and volume were held, and the strain around this Ca reaches its images, so the formation energies may be too high or too low.", "The remaining notes are on the crystal's structure and ground state.", "The crystal lies 34 meV per atom above another structure of this formula, one from the Materials Project in space group Pmmn."]}, "run_times": {"this_property": ["Our DFT code, r²SCAN single point (28 atoms, 40 k-points): 13 s on 4 vCPUs (AMD EPYC).", "Our DFT code, HSE06 single point with band energies (28 atoms, 81 k-points, bands at 4 k-points): 5.1 min on 16 vCPUs (AMD EPYC).", "Our DFT code, r²SCAN single point with band energies (28 atoms, 108 k-points, bands at 4 k-points): 30 s on 4 vCPUs (AMD EPYC).", "Our DFT code, r²SCAN DFPT Γ-point phonons, permittivity and Born charges with their ground state (28 atoms, 108 k-points, further k-points of its own for the field's response): 1.9 min on 16 vCPUs (AMD EPYC).", "pydefect, finite-size charge corrections, 13 runs: 2 to 5 s each on 4 vCPUs (AMD EPYC), summing to 38 s.", "Its runs, timed or not, include those on the perfect crystal, and any on an element, but not those behind its hull of competing phases."]}}